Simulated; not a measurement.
{"formula": "CsMnO4", "space_group": "Pnma", "property": "electronic permittivity and Born charges", "method": {"name": "HSE06 perturbation theory, with the ions held, on the structure from r²SCAN", "program": "dft", "known_error": "In our tests of HSE06 on 19 crystals without moments, the electronic permittivity was typically 2% from the measured one, and at worst 35% too low."}, "notes": ["The indices and the reflectance, at normal incidence, hold well below the gap and above the vibrations, and the polarisability is by Clausius and Mossotti's relation. A single permittivity is a mean over directions, and the single index and the reflectance follow from the mean electronic permittivity. The principal indices are listed lowest first, and the birefringence is their spread.", "Tensors have x along a and y in the plane of a and b, and a Born tensor is that of the atom at its site's listed position, with a row for each direction of the field. An element's sites are numbered in the structure's order.", "The structure's stability wasn't tested in HSE06.", "The remaining notes are on the crystal's structure and ground state.", "The gap in r²SCAN is typically 20 to 30% too narrow, by our tests."], "values": {"electronic_permittivity": 2.68, "refractive_index": 1.64, "principal_refractive_indices": [1.627, 1.642, 1.643], "birefringence": 0.016, "reflectance_below_the_gap": 0.058, "electronic_polarisability_Å3_per_formula_unit": 9.85, "electronic_permittivity_tensor": [[2.7, 0, 0], [0, 2.69, 0], [0, 0, 2.65]], "born_charges_e": [{"site": "Cs", "mean": 1.41, "tensor": [[1.49, 0, -0.16], [0, 1.35, 0], [-0.1, 0, 1.4]]}, {"site": "Mn", "mean": 2.5, "tensor": [[2.48, 0, 0.16], [0, 2.58, 0], [0.09, 0, 2.44]]}, {"site": "O1", "mean": -0.91, "tensor": [[-0.8, 0, 0.69], [0, -0.37, 0], [0.77, 0, -1.57]]}, {"site": "O2", "mean": -0.96, "tensor": [[-2.04, 0, 0.38], [0, -0.37, 0], [0.41, 0, -0.46]]}, {"site": "O3", "mean": -1.02, "tensor": [[-0.57, 0.32, -0.23], [0.3, -1.59, 0.75], [-0.2, 0.69, -0.9]]}]}, "structure": {"cell": {"a": 10.042, "b": 5.742, "c": 7.973}, "sites": [["Cs", "4c", 0.1954, 0.25, 0.1483], ["Mn", "4c", 0.04, 0.25, 0.7103], ["O", "4c", 0.126, 0.25, 0.5424], ["O", "4c", 0.3846, 0.25, 0.8312], ["O", "8d", 0.0751, 0.0238, 0.8184]], "relaxed_in": "r²SCAN", "starting_structure": "a measured one from the Crystallography Open Database"}, "ground_state": {"method": "r²SCAN", "program": "dft", "energy_above_hull_meV_per_atom": 0, "magnetic_order": "none"}, "run_times": {"this_property": ["HSE06 single point (24 atoms, 12 k-points): 18 s on 16 vCPUs (Intel Xeon).", "HSE06 DFPT permittivity and Born charges with their ground state (24 atoms, 12 k-points, further k-points of its own for the field's response): 72 s on 32 vCPUs (Intel Xeon).", "Together these used 43 vCPU-minutes."]}}